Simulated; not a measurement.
{"formula": "Sr2C3", "space_group": "Fdd2", "property": "surface energy and band edges", "of": {"face": "(1 0 0)", "termination": "SrC, with C at 1.11 Å beneath it as cut"}, "method": {"name": "r²SCAN on a slab, with HSE06 for the band edges that are marked so", "program": "dft", "known_error": "In our tests on ten faces, ionisation energies were on average 0.4 eV off in HSE06 and 0.8 in r²SCAN, and up to 1.1 and 1.7 too low (MgO), and seven faces' affinities 0.3 and 0.4 eV off on average, and up to 0.9 and 1.2; the surface energy is untested."}, "notes": ["The band edges given are the crystal's own.", "The surface stress is rough: in our test on one face of a metal, it went from 0.8 to 1.9 N/m with the mesh and the thickness.", "The cut breaks 27.7 Sr–C (2.69 to 2.81 Å) bonds per nm², for the two new faces together.", "The slab is bare and stoichiometric. A learned potential (PET-OMat) chose its cut and starting positions, from which r²SCAN relaxed it, with its middle held. A reconstruction may have been missed.", "The remaining notes are on the crystal's structure and ground state.", "The gap in r²SCAN is typically 20 to 30% too narrow, by our tests."], "caution": "Some of these results are doubtful; see the notes after them.", "values": {"surface_energy_J_per_m2": 1.08, "ionisation_energy_eV": 2.43, "electron_affinity_eV": 1.09, "ionisation_energy_hse06_eV": 2.24, "electron_affinity_hse06_eV": 0.53, "work_function_eV": 2.22, "gap_at_face_eV": 0.0, "tensile_surface_stress_averaged_over_directions_N_per_m": 0.8, "outer_atoms_move_out_from_slab_middle_A": {"C": -0.67, "Sr": -0.13}}, "structure": {"cell": {"a": 10.447, "b": 17.592, "c": 4.109}, "sites": [["Sr", "16b", 0.1092, 0.1886, 0], ["C", "8a", 0, 0, 0.2448], ["C", "16b", 0.1037, 0.0438, 0.2431]], "relaxed_in": "r²SCAN", "starting_structure": "a guess, made by putting other elements into another crystal's structure, and relaxing or resizing it with learned potentials", "slab": {"atoms": 40, "thickness_A": 20.9, "surface_cell": {"a": 4.11, "b": 9.03, "gamma": 103.1}}}, "ground_state": {"method": "r²SCAN", "program": "dft", "energy_above_hull_meV_per_atom": 22, "magnetic_order": "none"}, "notes_on_the_results": {"notes": ["The face has states of its own at the Fermi level. Moments or a larger reconstruction could open a gap and lower the energy.", "HSE06 was run on a mesh that is coarse for a slab with no gap, so its band edges are less sure.", "HSE06 changes the step in potential across the face by 0.5 eV, far more than usual, so its band edges are less sure.", "The remaining notes are on the crystal's structure and ground state.", "The crystal lies 22 meV per atom above another structure of this formula, one from our own calculations in space group C2/m."]}, "run_times": {"this_property": ["The learned potential PET-OMat, first guess at the structure, which DFT may not use (10 atoms): 7 s on 4 vCPUs (Intel Xeon).", "The learned potential PET-OMat, screening and relaxations of candidate slabs, 3 runs (at most 128 atoms): from 1.7 min (1 face) to 13 min (14 faces) on 16 vCPUs (AMD EPYC), summing to 17 min.", "r²SCAN relaxation in a fixed cell, 11 runs (cell with vacuum): from 13 s (30 atoms, 12 k-points, 7 steps) to 4.4 min (50 atoms, 12 k-points, 7 steps) on 16 vCPUs, summing to 14 min.", "r²SCAN single point, 6 runs: from 11 s (20 atoms, 9 k-points, cell with vacuum) to 26 s (10 atoms, 180 k-points) on 4 vCPUs (Intel Xeon), summing to 1.8 min.", "r²SCAN single point, 15 runs: from 9 s (30 atoms, 15 k-points, cell with vacuum) to 7.2 min (100 atoms, 30 k-points, cell with vacuum) on 16 vCPUs, summing to 22 min.", "r²SCAN single point with band energies, 4 runs (cell with vacuum): from 23 s (30 atoms, 20 k-points, bands at 46 k-points) to 13 min (100 atoms, 30 k-points, bands at 14 k-points) on 16 vCPUs, summing to 19 min.", "r²SCAN single point with band energies, 2 runs (10 atoms, bands at 1 k-point): 7 s (40 k-points) and 11 s (120 k-points) on 4 vCPUs (Intel Xeon).", "HSE06 single point with band energies (10 atoms, 120 k-points, bands at 3 k-points): 33 s on 16 vCPUs (AMD EPYC).", "HSE06 single point, 2 runs (cell with vacuum): 10 s (20 atoms, 9 k-points) and 85 s (30 atoms, 15 k-points) on 16 vCPUs.", "Together these used 20 vCPU-hours.", "These runs were for 4 cuts of its faces together."]}}